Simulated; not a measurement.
{"formula": "Y2Cu2Sn", "space_group": "P4/mbm", "property": "relaxed structure and formation energy", "method": {"name": "r²SCAN", "program": "dft", "known_error": "On alloys and other crystals with few anions or none in our tests, it missed measured formation enthalpies by 0.05 eV per atom and volumes by 1.5% on average. Its competing phases and elements may have used any of our builds. Put on one zero, their energies agreed within 0.13 meV per atom in nine of ten, but about one magnetic run in fifty ended in another state."}, "notes": ["A learned potential took the relaxation's first steps, and DFT finished it. No distortion of lower symmetry was looked for, except any that an order of spins or orbitals brings, so the crystal may be unstable against one.", "The values with spin–orbit coupling rest on a further run, with no atom moved. All the others leave it out.", "The hull is built from a list of measured and predicted phases of these elements, in the same method. Most of those were relaxed by a learned potential and then loosely by DFT, which in a few left the potential's cell as it was.", "In our tests the cohesive energies of 22 transition metals missed by 0.4 eV per atom on average, and a compound carries its elements' errors in proportion.", "The states at the Fermi level are averaged over about 0.1 eV.", "The formation energy is relative to hcp Y (ferromagnetic in r²SCAN, unlike the real metal; the moments lower that metal by about 40 meV per Y atom), fcc Cu and grey Sn.", "r²SCAN puts grey tin, the reference for Sn, about 0.1 eV per atom too far below white tin, the metal (against the real difference in Mehl et al., arXiv:2010.07168). So a metal's formation energy can be about 0.1 eV too high for each Sn atom, as our fit to measured intermetallics also finds, with a wide scatter. That changes its energy above the hull only where elemental Sn is a competing phase."], "structure": {"cell": {"a": 7.403, "c": 3.827}, "sites": [["Y", "4g", 0.1727, 0.6727, 0], ["Cu", "4h", 0.3807, 0.8807, 0.5], ["Sn", "2b", 0, 0, 0.5]], "relaxed_in": "r²SCAN", "before_relaxation": {"source": "a calculated one from the Alexandria database", "space_group": "P4/mbm", "cell": {"a": 7.373, "c": 3.929}, "sites": [["Y", "4g", 0.1738, 0.6738, 0], ["Cu", "4h", 0.3797, 0.8797, 0.5], ["Sn", "2b", 0, 0, 0.5]]}}, "values": {"formation_energy_eV_per_atom": -0.493, "energy_above_hull_meV_per_atom": 55, "cohesive_energy_eV_per_atom": 4.35, "band_gap_eV": 0.0, "states_at_fermi_level_per_eV_per_atom": 0.54, "unenhanced_sommerfeld_coefficient_mJ_per_K2_per_mol_of_atoms": 1.28, "density_g_per_cm3": 6.71, "volume_Å3_per_atom": 20.97, "magnetic_order": "none", "formation_energy_with_spin_orbit_eV_per_atom": -0.493, "band_gap_with_spin_orbit_eV": 0.0, "states_at_fermi_level_with_spin_orbit_per_eV_per_atom": 0.54, "dimensions_of_bonding": 3, "is_polar": false, "nearest_neighbours_Å": {"Cu–Cu": 2.5, "Y–Cu": 2.9, "Cu–Sn": 2.95}, "neighbours": {"Y": "6 Cu (2 at 2.90 and 4 at 2.91 Å), 4 Sn at 3.34 Å and 1 Y at 3.62 Å", "Cu": "1 Cu at 2.50 Å, 6 Y (2 at 2.90 and 4 at 2.91 Å) and 2 Sn at 2.95 Å", "Sn": "4 Cu at 2.95 Å and 8 Y at 3.34 Å"}, "shortest_distances_of_other_pairs_Å": {"Sn–Sn": 3.83}, "lowest_mixture_of_other_formulas": [{"formula": "Y5Sn3", "space_group": "P6_3/mcm", "share_of_atoms": 0.492, "formation_energy_eV_per_atom": -0.866, "structure_is_from": "the Materials Project"}, {"formula": "YCu5", "space_group": "P6/mmm", "share_of_atoms": 0.462, "formation_energy_eV_per_atom": -0.194, "structure_is_from": "the Materials Project"}, {"formula": "YCuSn", "space_group": "F-43m", "share_of_atoms": 0.046, "formation_energy_eV_per_atom": -0.681, "structure_is_from": "our own calculations"}], "energy_above_that_mixture_meV_per_atom": 55}, "notes_on_the_results": {"notes": ["Another structure of this formula, one from Alexandria in space group Cmmm, lies 13 meV per atom below the crystal. That structure has a formation energy of −0.505 eV per atom and 21.2 Å³ per atom, and is listed with 5 atoms in its primitive cell. On its own mesh of k-points, that structure's gap is zero in r²SCAN.", "No lower state came from starting with parallel or opposed spins."]}, "run_times": {"relaxation_and_ground_state": ["The learned potential PET-MAD, first guess at the structure, which DFT may not use (10 atoms): 10 s on 4 vCPUs (Intel Xeon).", "r²SCAN single point, 9 runs (10 atoms): from 6 s (160 k-points, light settings) to 18 s (160 k-points, spin-polarised, light settings) on 4 vCPUs (AMD EPYC), summing to 95 s.", "r²SCAN single point, 3 runs (20 atoms, 96 k-points, spin-polarised, light settings): 15 to 20 s each on 16 vCPUs (Intel Xeon), summing to 51 s.", "r²SCAN relaxation, 3 runs (10 atoms): from 9 s (448 k-points, 5 steps) to 41 s (180 k-points, spin-polarised, 8 steps) on 16 vCPUs, summing to 62 s.", "r²SCAN relaxation (10 atoms, 180 k-points, 2 steps): 8 s on 4 vCPUs (AMD EPYC).", "r²SCAN single point with band energies (10 atoms, 216 k-points, bands at 128 k-points): 13 s on 16 vCPUs (Intel Xeon).", "r²SCAN single point with density of states (10 atoms, 108 k-points, 864-point k-mesh for the density of states): 11 s on 4 vCPUs (AMD EPYC).", "r²SCAN+SOC single point with density of states (10 atoms, 108 k-points, 864-point k-mesh for the density of states): 12 s on 16 vCPUs (AMD EPYC).", "Together these used 45 vCPU-minutes."]}}